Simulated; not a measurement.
{"formula": "Zr3In3Al2", "space_group": "P-62m", "property": "plasma frequency and Fermi velocity", "method": {"name": "r²SCAN", "program": "The DFT code and BoltzTraP2 26.3.1", "known_error": "In our tests on 28 metals, its plasma frequencies missed the measured ones by 13% in the median and were mostly too high, most of all in the magnets Fe and FeSn, at 1.7 and 2.6 times the measured."}, "notes": ["BoltzTraP2 interpolated the bands from 266 irreducible k-points. The sums over the Fermi surface are at 300 K, without spin–orbit coupling. The plasma frequency is Drude's, unscreened. All electrons are taken to have one mean free path λ, which isn't calculated. Correlations that make electrons heavier are left out."], "structure": {"cell": {"a": 7.618, "c": 3.337}, "sites": [["Zr", "3f", 0.3999, 0, 0], ["In", "3g", 0.7588, 0, 0.5], ["Al", "2d", "1/3", "2/3", 0.5]], "relaxed_in": "r²SCAN", "starting_structure": "a calculated one from the Alexandria database"}, "values": {"plasma_frequency_eV": 2.84, "rms_fermi_velocity_1e5_m_per_s": 3.63, "resistivity_times_mean_free_path_1e-16_ohm_m2": 27.6, "lowest_plasma_frequency_eV": 1.4, "highest_plasma_frequency_eV": 4.5, "resistivity_times_mean_free_path_along_best_axis_1e-16_ohm_m2": 12.0, "resistivity_times_mean_free_path_along_worst_axis_1e-16_ohm_m2": 78.0}, "ground_state": {"method": "r²SCAN", "program": "dft", "energy_above_hull_meV_per_atom": 94, "magnetic_order": "none"}, "notes_on_the_results": {"notes": ["The plasma frequency is 1.40 eV in the ab plane and 4.50 along c, with a root mean square of 2.84. On their own k-mesh, these sums have 0.49 states per eV and atom at the Fermi level.", "The resistivity times λ is 78.0 × 10⁻¹⁶ Ω m² in the ab plane and 12.0 along c, with a harmonic mean of 27.6."]}, "run_times": {"this_property": ["r²SCAN single point with band energies, 2 runs (8 atoms, 300 k-points): 40 s (bands at 56 k-points) and 49 s (bands at 132 k-points) on 4 vCPUs (Intel Xeon).", "r²SCAN single point with band energies, 3 runs (8 atoms, 300 k-points): from 11 s (bands at 266 k-points) to 20 s (bands at 320 k-points) on 16 vCPUs (Intel Xeon), summing to 49 s.", "BoltzTraP2, band interpolation and Boltzmann transport, 3 runs (8 atoms, 6 bands): from 3 s (56 irreducible k-points) to 4 s (266 irreducible k-points) on 4 vCPUs (AMD EPYC), summing to 10 s.", "Together these used 20 vCPU-minutes."]}}